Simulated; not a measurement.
{"formula": "BaMgBiF", "space_group": "P4/nmm", "property": "point defect", "of": {"defect": "Co on Mg's site"}, "method": {"name": "r²SCAN+rVV10 supercell at one k-point, searched from several starting structures in PBEsol, corrected for its size, and set against HSE06's band edges", "program": "VASP 6.6.1, with our DFT code for the band edges and the permittivity, and pydefect 0.10.1 for the correction", "known_error": "Twenty-nine levels of Ti to Cu, nearly all in tetrahedral semiconductors, were 0.2 eV from measured ones on average, but both in gaps of over 3.5 eV were 0.8 too high; formation energies were 0.5 eV off for Schottky and Frenkel pairs, nearly all in halides, and a like calculation of neutral oxygen vacancies was 0.8 eV off."}, "notes": ["Charges from +3 to −3 were calculated, in a supercell of 48 atoms whose images lie 10.4 Å apart. There, at one mean-value k-point, away from Γ, VASP relaxed 38 defect structures with PBEsol, and then, with r²SCAN+rVV10, the best at each charge that the defect held. A relaxation stops, often at its first step in the second functional, once it is predicted to gain under 4 meV more in the first or 8 meV in the second, and that gain is counted. One that runs out of steps may have up to 50 meV left. The size correction (after Kumagai and Oba) uses a static permittivity of 14.4 to 15.7 by axis.", "Where Co has a partly filled d or f shell, its levels are less sure, since r²SCAN misplaces such a shell.", "F₂ is taken as no richer than at 1000 K and 1 bar, and all else is at 0 K.", "Only the nearest neighbours are listed, so longer bonds may be left out.", "The remaining notes are on the crystal's structure and ground state.", "Without spin–orbit coupling, the gap in r²SCAN+rVV10 of a compound of Pb, Bi or Po can be far wider than the real one, as it is in PbTe and Bi₂Te₃.", "With spin–orbit coupling a gap in r²SCAN+rVV10 is usually too narrow, so it needn't be nearer the real one than the gap without."], "caution": "Some of these results are doubtful; see the notes after them.", "values": {"host_band_gap_eV": 1.5, "stable_charges": [0, -1], "transition_levels": [{"charges": "0/-1", "above_valence_band_eV": 0.64, "below_conduction_band_eV": 0.86}], "formation_energy_with_fermi_level_at_valence_band_top_eV": {"+3": 2.38, "+2": 1.63, "0": 1.39, "-1": 2.03, "-2": 4.12}, "formation_energy_with_fermi_level_in_mid_gap_eV": 1.28, "growth_for_these_energies": {"favours_the_defect": "most", "chemical_potentials_from_elements_at_0_K_eV": {"Co": 0.0, "Mg": -0.85}, "in_equilibrium_with": ["elemental Co", "solid Ba₂Mg₃F₁₀ from the Materials Project", "solid Ba₁₁Bi₁₀ (structure by analogy)", "solid Ba₂Bi₃ from the Materials Project"]}, "unpaired_electrons": {"0": 3, "-1": 2}, "capture_of_a_carrier": {"charge_before": 0, "captures": "electron", "zero_phonon_line_eV": 0.86, "relaxation_energy_eV": 0.35, "mean_phonon_energy_meV": 10, "huang_rhys_factor": 34.9, "classical_barrier_to_nonradiative_capture_eV": 0.19, "emission_peak_if_radiative_eV": 0.51, "emission_width_at_300_K_eV": 0.32}}, "structure": {"origin_choice": 2, "cell": {"a": 4.656, "c": 9.748}, "sites": [["Ba", "2c", 0.25, 0.25, 0.3655], ["Mg", "2a", 0.75, 0.25, 0], ["Bi", "2c", 0.25, 0.25, 0.8156], ["F", "2b", 0.75, 0.25, 0.5]], "relaxed_in": "r²SCAN+rVV10", "starting_structure": "a calculated one, made by putting other elements into a structure from the Materials Project or the Crystallography Open Database and relaxing it with the learned potential PET-OMat"}, "ground_state": {"method": "r²SCAN+rVV10", "program": "our DFT code", "energy_above_hull_meV_per_atom": 0, "magnetic_order": "none"}, "notes_on_the_results": {"notes": ["Aligned by the mean electrostatic potential, HSE06's valence-band top lies 0.17 eV below r²SCAN+rVV10's, and its conduction-band bottom 0.04 eV above r²SCAN+rVV10's, whose gap is 1.29 eV with the supercell's settings. These values leave out spin–orbit coupling, which narrows the ground state's gap by 0.56 eV. Unless it is said below, a deep level stays put while those edges move, so its depth changes by that edge's shift.", "No positive state was found to be stable in the gap (though the crossing (+2/0) lies only 0.12 eV inside the valence band).", "At a charge of 0, with three unpaired electrons and 84% of the atoms' spin on one Co, it has 4 Bi at 2.86 Å and 4 Mg at 3.23 Å, where Mg had 4 Bi at 2.94 Å and 4 Mg at 3.29 Å. At a charge of −1, with two unpaired electrons and 98% of the atoms' spin on one Co, it has 4 Bi at 2.85 to 2.98 Å and 4 Mg at 3.15 Å, where Mg had 4 Bi at 2.94 Å and 4 Mg at 3.29 Å.", "At a charge of 0 the defect can capture an electron from the conduction-band bottom, which frees 0.86 eV. The atoms then move, by 2.8 amu^½ Å in mass-weighted distance, and give 0.35 eV to phonons, so the emission peaks at 0.51 eV. Of that relaxation, 0.11 eV is the correction for the cell's size, mostly for the ions' polarisation beyond it. The motion and its forces are only those within the cell. By the forces that set off that motion, the phonons' mean energy is 10 meV, and so the Huang–Rhys factor is 35. That makes the band 0.14 eV wide at half its height in the cold, and 0.32 eV at 300 K. The two states' parabolas cross 0.19 eV up, which is the classical barrier to capture without light. Any error in HSE06's gap passes into these energies. Stiff modes rule the phonons' mean energy, so the Huang–Rhys factor is a lower bound. This isn't the light of a transition within Co's own d or f shells, which wasn't calculated. In our tests in GaN, this method's emission peaks were 0.15 to 0.9 eV too low.", "These further numbers aren't settled. A state at a charge of +1 isn't counted, since a carrier is too loosely held for this method to be trusted on its energy. If it is counted, then by r²SCAN+rVV10's own states, at +3, +2, +1, 0, −1, −2 and −3, (+1/0) lies 0.13 eV above the valence-band top. A carrier in a wide orbital is counted from its band edge there, and moves with it from r²SCAN to HSE06. The energy of so spread a hole depends on the cell. At its one k-point, the perfect crystal's highest filled level lies 0.09 eV below the valence-band top.", "With the Fermi level at the valence-band top, the formation energy is 6.82 eV at a charge of −3. By these runs that charge is never stable, and in a larger cell the defect may not keep it."]}, "run_times": {"this_property": ["Our DFT code, r²SCAN single point, 2 runs (8 atoms): 9 s (75 k-points) and 16 s (192 k-points) on 4 vCPUs (AMD EPYC).", "Our DFT code, r²SCAN single point with band energies, 2 runs (8 atoms, 75 k-points): 7 s (bands at 3 k-points) and 25 s (bands at 58 k-points) on 4 vCPUs (AMD EPYC).", "Our DFT code, HSE06 single point (8 atoms, 64 k-points): 24 s on 16 vCPUs (AMD EPYC).", "Our DFT code, r²SCAN single point with band energies (8 atoms, 147 k-points, bands at 4 k-points): 11 s on 4 vCPUs (AMD EPYC).", "Our DFT code, r²SCAN DFPT Γ-point phonons, permittivity and Born charges with their ground state (8 atoms, 100 k-points, 500-point k-mesh for the density and further k-points of its own for the field's response): 59 s on 16 vCPUs (AMD EPYC).", "pydefect, finite-size charge corrections, 47 runs: 2 to 3 s each on 4 vCPUs, summing to 97 s.", "Its runs, timed or not, include those on the perfect crystal, and any on an element, but not those behind its hull of competing phases."]}}